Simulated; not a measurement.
{"material": "amorphous Cu₅₀Hf₅₀", "nominal_atomic_percent": {"Cu": 50.0, "Hf": 50.0}, "how_its_cells_were_made": "The learned potential PET-MAD-S 1.6 cooled 6 melts of about 100 atoms (starting temperature 2000 to 2200 K) at 16 to 18 K/ps, with its pressure corrected to DFT's, to 45% of their starting temperature, and then to 300 K in a few ps. VASP, in r²SCAN at one k-point, without spin, then relaxed each glass's atoms and volume at 0 K. So fast a quench leaves more disorder than a real glass has, and the composition may really crystallise or unmix.", "cell": "Number 3 of 6. One cell's values scatter about the glass's.", "atoms_in_the_cell": {"Cu": 50, "Hf": 50}, "structure": {"method": "A learned potential's quench, relaxed in r²SCAN by VASP.", "cubic_cell_side_angstrom": 11.883, "positions_angstrom": {"Cu": [[4.21, 11.33, 9.47], [7.71, 7.21, 8.62], [6.5, 0.97, 1.19], [10.76, 8.26, 2.66], [2.39, 6.16, 9.73], [2.28, 2.95, 2.19], [8.81, 10.87, 3.58], [7.75, 0.8, 11.13], [2.85, 1.89, 4.82], [6.09, 5.51, 6.62], [6.11, 9.71, 9.08], [3.87, 4.02, 11.36], [1.06, 11.73, 7.76], [8.92, 2.65, 9.79], [5.31, 4.1, 4.55], [5.15, 11.06, 2.43], [5.92, 10.99, 11.25], [5.87, 5.47, 11.84], [9.41, 6.14, 3.66], [4.44, 2.36, 9.09], [8.14, 10.25, 10.41], [1.99, 10.33, 9.56], [0.78, 9.29, 4.09], [10.61, 11.72, 6.94], [1.3, 8.06, 8.45], [1.72, 2.29, 11.67], [8.59, 7.87, 0.92], [5.92, 3.34, 1.16], [3.5, 6.76, 7.52], [0.36, 9.45, 6.67], [8.17, 11.72, 6.0], [9.67, 3.85, 2.92], [7.39, 2.74, 2.98], [1.41, 9.42, 1.72], [8.93, 0.82, 1.92], [8.31, 8.31, 3.28], [2.0, 7.72, 5.64], [6.59, 6.43, 4.17], [9.25, 0.15, 9.08], [2.31, 0.96, 9.6], [6.97, 0.42, 3.65], [5.54, 10.92, 6.91], [8.42, 5.0, 7.7], [11.75, 6.08, 10.11], [0.45, 2.19, 3.93], [11.13, 3.77, 11.17], [10.87, 9.3, 0.49], [6.64, 3.34, 7.93], [0.09, 4.54, 2.74], [4.29, 11.7, 4.81]], "Hf": [[9.66, 8.05, 10.44], [11.55, 1.48, 9.69], [2.03, 4.37, 4.5], [10.83, 4.3, 8.53], [3.04, 9.75, 6.86], [3.94, 3.91, 6.89], [9.73, 1.43, 4.36], [11.25, 10.16, 9.13], [3.41, 9.46, 3.73], [6.22, 1.67, 5.93], [8.41, 9.73, 7.72], [11.31, 11.04, 2.55], [1.79, 6.86, 2.6], [10.55, 6.02, 0.93], [3.44, 0.85, 7.15], [11.57, 6.99, 4.84], [0.9, 11.77, 5.16], [0.71, 2.5, 6.9], [4.82, 1.86, 3.09], [6.6, 0.48, 8.79], [10.56, 7.44, 7.69], [4.08, 1.23, 11.79], [10.07, 9.58, 5.25], [1.23, 5.53, 7.15], [5.67, 8.1, 7.02], [3.73, 9.93, 0.48], [7.55, 5.56, 1.85], [1.06, 11.46, 11.74], [3.82, 8.52, 9.58], [8.33, 7.16, 5.89], [6.49, 8.03, 11.15], [6.54, 9.8, 4.68], [1.04, 8.17, 11.24], [5.64, 8.09, 2.23], [9.18, 2.11, 7.23], [6.4, 3.12, 10.56], [8.85, 3.07, 0.58], [11.6, 2.0, 1.41], [10.04, 11.68, 11.63], [5.23, 5.69, 9.25], [4.11, 6.58, 4.81], [1.43, 4.95, 0.31], [3.66, 6.97, 0.18], [7.63, 10.35, 1.35], [2.33, 0.28, 2.4], [7.88, 4.1, 5.1], [4.18, 4.95, 2.25], [1.99, 3.56, 9.39], [10.8, 4.26, 5.46], [8.45, 5.33, 10.58]]}}, "density": {"method": "The volume that VASP's r²SCAN gave after the learned potential's quench.", "known_error": "Against 31 measured amorphous metals it was 3% high on average, and its root-mean-square error in a change was 9%.", "g_per_cm3": 12.0}, "resistivity": {"method": "Calculated by the Kubo–Greenwood formula, in r²SCAN without spin, by our plane-wave PAW DFT code, at 500 eV on a shifted 3×3×3 mesh. The formula's delta function is broadened to a half-width of 0.1 eV at 1/e of its height. The conductivity is averaged over the axes. The structure is VASP's relaxed one, with no thermal motion, so the temperature enters only by the Fermi function. Spin–orbit coupling, localisation beyond the cell, and a real sample's impurities, voids and surfaces are left out.", "known_error": "It narrowly missed our bar on 93 measured amorphous metals with under 40% of Mn, Fe and Co. It was about 10% low on average, and the root-mean-square error of the logarithm was 26% (32% among films), against 53% for one constant. By a split made afterwards, the 71 that are based on transition metals give 21% against 28%, with 83% of clearly different pairs in the right order, where our bar is 85%. All ten that measure over 300 µΩ cm came out at 0.4 to 0.7 of that. Only one of the 93 held nitrogen, and none was a boride or phosphide of an early transition metal.", "cautions": ["Some of these results are doubtful; see the notes after them."], "at_300_k_microohm_cm": 200.0, "at_other_broadenings_microohm_cm": {"0.05 eV": 226.0, "0.2 eV": 189.0, "0.4 eV": 180.0}, "notes_on_the_results": {"cautions": ["In this cell, the program found no broadening at which the conductivity is level at 300 K.", "Among the checked alloys that were calculated at 100 to 200 µΩ cm, one constant did as well as this method (22%), so a small difference from another such alloy may not be real."]}}, "density_of_states": {"method": "Our sums over the same levels, in r²SCAN without spin, by our plane-wave PAW DFT code, each broadened by exp(−x²/s²) with s = 0.15 eV, and counting both spins.", "known_error": "It wasn't checked against measurements. A measured Sommerfeld coefficient is larger than the bare one, by the electrons' coupling to vibrations and spins.", "at_the_fermi_level_per_ev_and_atom": 0.69}, "run_times": ["r²SCAN ground state and Kubo–Greenwood sums in our DFT code (100 atoms): 515 s on 16 vCPUs (AMD EPYC)."]}